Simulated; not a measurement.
{"formula": "Rb2ZnPu3O12", "space_group": "P-1", "property": "relaxed structure and formation energy", "method": {"name": "r²SCAN+U (U = 1 eV on Pu)", "program": "dft", "known_error": "On 18 oxides and halides of Np and Pu in our tests, each left out of the fit of its elements' energies, it missed measured formation enthalpies by 0.04 eV per atom on average, but, partly against estimated enthalpies, it put some halides 0.05 to 0.27 too low."}, "notes": ["A learned potential took the relaxation's first steps, and DFT finished it. No distortion of lower symmetry was looked for, except any that an order of spins or orbitals brings, so the crystal may be unstable against one.", "The values with spin–orbit coupling rest on a further run, with no atom moved and the spins started along c. All the others leave it out.", "The hull is built from a list of measured and predicted phases of these elements, in the same method. Most of those were relaxed by a learned potential and then loosely by DFT, which in a few left the potential's cell as it was.", "The energies of the metals with a U, and of O₂, F₂ and Cl₂, each have a shift that is fitted to measured formation enthalpies.", "The density takes Pu's mass number as 244.", "A label such as Pu1 counts that element's sites, in the structure's order.", "The formation energy is relative to bcc Rb, hcp Zn, Pu's fitted energy and O₂'s fitted energy.", "Our list of phases has no other structure of this formula, so none was compared.", "The moments on plutonium are the spins alone, without the orbital moment, which opposes the spin and is usually as large or larger. The real moments on plutonium, and their order, may be quite different, or they may vanish.", "Plutonium has no stable isotope, so this crystal is radioactive.", "The formation energy isn't corrected for spin–orbit coupling.", "In our tests on NpO₂ and PuO₂, the gap in r²SCAN+U was 0.9 to 1.4 eV too narrow (against the measured gaps in McCleskey et al., J. Appl. Phys. 113, 013515, 2013).", "With spin–orbit coupling a gap in r²SCAN+U is usually too narrow, so it needn't be nearer the real one than the gap without.", "r²SCAN+U can choose the wrong magnetic order, or give one to a crystal that really has none.", "With a U, an order of the f orbitals can distort a crystal far more than it really does."], "caution": "Some of these results are doubtful; see the notes after them.", "values": {"formation_energy_eV_per_atom": -2.273, "energy_above_hull_meV_per_atom": 91, "band_gap_eV": 1.32, "gap_is_direct": true, "least_direct_gap_eV": 1.32, "density_g_per_cm3": 6.26, "volume_Å3_per_atom": 17.11, "magnetic_order": "ferrimagnetic", "kind_of_order_is_decided_in_this_method": false, "net_moment_μB_per_formula_unit": 2.0, "band_gap_with_spin_orbit_eV": 1.07, "dimensions_of_bonding": 3, "is_polar": false, "nearest_neighbours_Å": {"Pu–O": 1.83, "Zn–O": 2.03, "Rb–O": 3.2}, "neighbours": {"Rb": "16 O at 3.20 to 4.04 Å [2 more O at 4.11 to 4.16 Å]", "Zn": "6 O (2 at 2.03, 2 at 2.06 and 2 at 2.07 Å) [ZnO₆ octahedron, angles 86 to 94°]", "Pu1": "6 O (2 at 1.85, 2 at 1.93 and 2 at 2.24 Å) [PuO₆ octahedron, uneven bonds]", "Pu2": "6 O (2 at 1.87, 2 at 1.99 and 2 at 2.15 Å) [PuO₆ octahedron, uneven bonds]", "Pu3": "6 O (2 at 1.83, 2 at 2.08 and 2 at 2.31 Å, the nearest two 180° apart) [PuO₆ octahedron, uneven bonds, angles 86 to 94°]", "O1, O3 and O5": "1 Pu at 1.83 to 1.87 Å, 1 Zn at 2.03 to 2.07 Å and 1 Rb at 3.23 to 3.39 Å", "O2": "2 Pu at 1.99 and 2.24 Å (138° apart) and 2 Rb at 3.31 and 3.43 Å", "O4": "2 Pu at 1.93 and 2.31 Å (134° apart) and 3 Rb (1 at 3.39, 1 at 3.58 and 1 at 3.81 Å)", "O6": "2 Pu at 2.08 and 2.15 Å (136° apart) and 2 Rb at 3.20 and 3.49 Å"}, "shortest_distances_of_other_pairs_Å": {"Zn–Pu": 3.64, "Pu–Pu": 3.92}, "lowest_mixture_of_other_formulas": [{"formula": "Rb2Pu2O7", "space_group": "P-1", "share_of_atoms": 0.611, "formation_energy_eV_per_atom": -2.572, "structure_is_by_analogy": true}, {"formula": "PuO2", "space_group": "Fm-3m", "share_of_atoms": 0.167, "formation_energy_eV_per_atom": -3.613, "structure_is_from": "the Materials Project"}, {"formula": "ZnO", "space_group": "P6_3mc", "share_of_atoms": 0.111, "formation_energy_eV_per_atom": -1.71, "structure_is_from": "the Materials Project"}, {"formula": "O2", "share_of_atoms": 0.111}], "energy_above_that_mixture_meV_per_atom": 91}, "structure": {"cell": {"a": 7.289, "b": 7.33, "c": 7.368, "alpha": 65.01, "beta": 64.63, "gamma": 64.95}, "sites": [["Rb", "2i", 0.3646, 0.3882, 0.3574], ["Zn", "1a", 0, 0, 0], ["Pu", "1b", 0, 0, 0.5], ["Pu", "1c", 0, 0.5, 0], ["Pu", "1d", 0.5, 0, 0], ["O", "2i", 0.0485, 0.073, 0.6841], ["O", "2i", 0.0549, 0.663, 0.6965], ["O", "2i", 0.0699, 0.6866, 0.0524], ["O", "2i", 0.3006, 0.9334, 0.3512], ["O", "2i", 0.3236, 0.9459, 0.9236], ["O", "2i", 0.3295, 0.3185, 0.9338]], "relaxed_in": "r²SCAN+U (U = 1 eV on Pu)", "before_relaxation": {"source": "a calculated one from the Alexandria database", "space_group": "R-3m", "cell": {"a": 7.875, "c": 17.71}, "sites": [["Rb", "6c", 0, 0, 0.3754], ["Zn", "3a", 0, 0, 0], ["Pu", "9d", 0.5, 0, 0.5], ["O", "18h", 0.1291, 0.8709, 0.1906], ["O", "18h", 0.1287, 0.8713, 0.9356]]}}, "notes_on_the_results": {"notes": ["The crystal's relaxation began in space group R-3m with 18 atoms in the primitive cell, and didn't keep that symmetry.", "Through its 6 O, Zn shares corners with 6 Pu. Through its 6 O, each Pu shares corners with 2 Zn and 4 Pu (Pu–O–Pu 134 to 138°). That count leaves out Rb.", "The magnetic order is undecided, since the lowest states are too close to rank with confidence.", "The gap depends on the order: in r²SCAN+U and on the same k-points, another state, with opposed spins and no net moment, has a gap that is 0.05 eV wider.", "Occupations of the f shells' natural orbitals, out of 1 for each spin, with U = 1 eV on Pu: Pu3, majority 0.99, 0.97, 0.62, 0.37, 0.28, 0.20, 0.17 and minority 0.49, 0.27, 0.20, 0.15, 0.13, 0.07, 0.00; Pu1, majority 0.99, 0.60, 0.54, 0.31, 0.25, 0.24, 0.19 and minority 0.51, 0.41, 0.24, 0.23, 0.21, 0.20, 0.00; Pu2, majority 0.99, 0.59, 0.50, 0.42, 0.26, 0.24, 0.20 and minority 0.49, 0.34, 0.25, 0.22, 0.20, 0.17, 0.00. These 5f orbitals are found without spin–orbit coupling, which would mix them, so the real states are combinations of them.", "The electrons with a U may settle in several states, and this is the lowest that a search found in this cell. The orbitals with a U have less symmetry than the starting structure, and the atoms were free to follow.", "The band gap is direct, at the zone-boundary point k = (0.5, 0.5, 0.5). Both edges of the gap belong to the majority spin. Here k is in the reciprocal axes of the conventional cell."]}, "run_times": {"relaxation_and_ground_state": ["The learned potential PET-OMat, first guess at the structure, which DFT may not use (18 atoms): 9 s on 4 vCPUs (Intel Xeon).", "r²SCAN+U single point, 9 runs (18 atoms): from 39 s to 11 min (both of those: 3×3×3 k-mesh, spin-polarised) on 4 vCPUs (Intel Xeon), summing to 38 min.", "r²SCAN+U single point, 32 runs (spin-polarised): from 19 s (18 atoms, 36 k-points, light settings) to 3.0 min (36 atoms, 72 k-points) on 16 vCPUs (Intel Xeon), summing to 27 min.", "r²SCAN+U search for the lowest filling of the orbitals, 3 runs (18 atoms, spin-polarised, light settings): from 48 s to 9.4 min (both of those: 12 k-points) on 4 vCPUs (Intel Xeon), summing to 15 min.", "r²SCAN+U relaxation, 5 runs (18 atoms, spin-polarised): from 3.4 min (4×4×4 k-mesh, 8 steps) to 14 min (4×4×4 k-mesh, 18 steps) on 16 vCPUs, summing to 38 min.", "r²SCAN+U single point with band energies, 4 runs (18 atoms, spin-polarised): from 43 s (3×3×3 k-mesh, bands at 12 k-points) to 2.2 min (144 k-points, bands at 154 k-points) on 16 vCPUs, summing to 5.3 min.", "r²SCAN+U+SOC single point with band energies, 2 runs (18 atoms, 3×3×3 k-mesh): 4.0 min (bands at 12 k-points) and 13 min (with a search for the band edges over many further k-points) on 16 vCPUs.", "Together these used 27 vCPU-hours."]}}